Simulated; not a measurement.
{"formula": "Sr3Cu2Ga9", "space_group": "Immm", "property": "orbital make-up of the electronic states", "method": {"name": "r²SCAN, with Löwdin's projections of the states", "program": "our DFT code", "known_error": "In our tests on 61 crystals, our DFT code and VASP agreed within 0.05 eV on a centre and 1 point on a share nine times in ten, but another choice of orbitals often changes a share by 10 to 60% of itself, and typically moves a centre by 0.1 eV, or by 0.3 for an early metal's d and 0.7 for a metal's p."}, "notes": ["Our DFT code projects the states on free atoms' orbitals, made orthogonal by Löwdin's method, and our own script averages over energy, so counts and shares are approximate.", "A shell's centre is the mean energy of the middle 80% of its filled states, over all its element's atoms, and its marks are the means around their 10% and 90% points. Its count includes its share of the bonds, so a formally empty shell has one too.", "Energies are from the Fermi level, and states are counted down to −12 eV, or −17 for Ga 4s and Ga 4p. A shell may have gaps between its marks, so its centre is a mean and needn't be a level. Weight in a distant band can pull a mark far out, and the centre too.", "Densities of states are of both spins, and are converged to about 5%, except beside narrow peaks and in dips. Those at the Fermi level are averaged over about 0.1 eV, so beside a steep edge they take in its tail.", "The rest of the states lies in shells that aren't named, such as most elements' outer s, or in no orbital, as between the atoms. Most metals' empty p shells aren't projected on, so their neighbours' counts and shares take in part of that weight.", "The empty d shell of Sr is projected on for the shares, and not for the counts.", "The d shell of Sr is wide enough to take in part of the neighbours' states, so its weight at the Fermi level can be too high."], "structure": {"cell": {"a": 4.394, "b": 9.81, "c": 12.847}, "sites": [["Sr", "2a", 0, 0, 0], ["Sr", "4i", 0, 0, 0.3077], ["Cu", "4h", 0, 0.2102, 0.5], ["Ga", "2d", 0.5, 0, 0.5], ["Ga", "8l", 0, 0.2793, 0.1367], ["Ga", "8l", 0, 0.3625, 0.341]], "relaxed_in": "r²SCAN", "starting_structure": "a calculated one from the Alexandria database"}, "values": {"filled_shells": {"Cu 3d": {"electrons_per_atom": 9.7, "centre_eV": -3.18, "lower_mark_eV": -3.8, "upper_mark_eV": -2.4}, "Ga 4s": {"electrons_per_atom": 1.2, "centre_eV": -6.48, "lower_mark_eV": -9.3, "upper_mark_eV": -2.3}, "Ga 4p": {"electrons_per_atom": 2.4, "centre_eV": -3.0, "lower_mark_eV": -7.4, "upper_mark_eV": -0.7}}, "states_at_the_fermi_level_per_eV_per_atom": 0.27, "mean_states_per_eV_per_atom_in_ranges_from_the_fermi_level": {"−1.5 to 0 eV": 0.39, "−0.3 to 0 eV": 0.26, "0 to 0.3 eV": 0.29, "0 to 1.5 eV": 0.31}, "shares_at_the_fermi_level_percent": {"Ga 4p": 50, "Sr 4d": 25, "Ga 4s": 14, "Cu 3d": 4, "the rest": 7}, "states_at_the_fermi_level_per_eV_per_atom_of_its_element": {"Sr 4d": 0.31, "Cu 3d": 0.084, "Ga 4s": 0.058, "Ga 4p": 0.21}}, "ground_state": {"method": "r²SCAN", "program": "our DFT code", "energy_above_hull_meV_per_atom": 75, "magnetic_order": "none"}, "notes_on_the_results": {"notes": ["Within 1.5 eV of the Fermi level the density of states, per eV and atom and averaged over about 0.1 eV, is highest (0.54) at −1.20 eV. Within 1.5 eV of the Fermi level it is lowest (0.24) at +1.25 eV."]}, "run_times": {"this_property": ["Our DFT code, r²SCAN single point with density of states, 2 runs (14 atoms, 9×9×9 k-mesh, 16×16×16 k-mesh for the density of states): 1.9 to 2.0 min each on 16 vCPUs (AMD EPYC).", "Of these, the runs added for the analysis of the shells (methods run: r²SCAN) used 31 vCPU-minutes.", "Of these, the runs added for the analysis of the Fermi level (methods run: r²SCAN) used 33 vCPU-minutes.", "A calculation may also rest on runs that weren't added for it."]}}